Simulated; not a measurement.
{"film": "amorphous Ga–Zn oxide (Ga:Zn = 5:1)", "atoms_in_a_cell": {"Ga": 60, "Zn": 12, "O": 102}, "method": "Plane-wave PAW calculations in our DFT code, on periodic amorphous cells of about 72 metal atoms, which a learned potential quenched and r²SCAN relaxed. The other methods are single points there, and the nuclei are at rest. DD-PBE0 has 1/ε∞ of exact exchange, and HISS is a double range-separated hybrid. DD-RSH-CAM has Thomas and Fermi's range here, counting the d shells, which isn't fitted to ε(q) as the published method's is. In the gaps that share is 0.309 and that range 1.29 Å⁻¹, while for ε∞ DD-PBE0's share is 1.11 over r²SCAN's ε∞ of the cell. The structures are from the one k-point (¼, ¼, ¼), and the levels and masses from a 2×2×2 mesh that includes Γ. Permittivities are by perturbation theory, with the field on a shifted 2×2×2 mesh. The middle of the smooth cutoff is at 540 eV, or 510 in the hybrids and 570 in TASK, and the ageing's trials were at 330.", "film's_making": "The film is modelled by 8 cubic, periodic and stoichiometric cells of 174 atoms, with no surface and no hydrogen of their own. A learned potential cooled each from a melt, at 10 K/ps from 1,900 to 700 K, at no pressure. r²SCAN relaxed the cells to zero pressure, though a cube keeps a shear stress of about 1 GPa, and aged them: it put a vacancy (neutral, and +2) or a proton at each O, or a hydride beside each metal atom, relaxed, undid that and relaxed again, and kept any form that was over 0.04 eV lower with no O–O or metal–metal bond. A wider search can still find lower ones. A sputtered or ALD film isn't made so, and its structure may differ.", "definitions": "The gap is from the highest filled level to the lowest empty one. The former is a localised tail state, so it isn't a Tauc gap. An edge's zero is the electrostatic potential within 0.5 Å of the O nuclei, less the free atom's, as a mean. It depends on the PAW datasets, so only changes between films in one method mean anything. Those aren't band offsets, since the zero moves with O's neighbours, as a core level does. The mass is the mean of three at the conduction band's minimum, with no carriers. The ions' part is harmonic and at fixed strain, and one soft mode can raise it greatly, so a film's is its cells' median. A metal atom is bonded to each O within 2.65 Å for In, 2.4 for Ga and 2.5 for Zn. The number of atoms that a state is spread over is the inverse of the sum of their shares' squares. Bragg strength is the mean of the three largest |⟨exp(ik·r)⟩|², and crystal-like atoms are counted by Steinhardt's q₆, each for the more ordered of the cations and the anions. A cell that passed 0.35 or 25% was dropped.", "known_errors": "In one cell of InGaZnO₄, Γ alone gave gaps within 0.05 eV (1.1%) of this mesh's in r²SCAN, TASK, HSE06, PBE0, DD-RSH-CAM and G₀W₀, and finer meshes raised r²SCAN's ε∞ by 0.4%. G₀W₀'s gap there, at Γ, was 21% wider from HSE06 than from r²SCAN. Before any ageing, eight cells of InGaZnO₄ that were three times as large had mean gaps at Γ 11 ± 4% narrower in r²SCAN and 7 ± 2% in HSE06 than eight of this size (with standard errors). So the gap isn't converged in size, probably since a larger cell holds a deeper tail state. In r²SCAN those cells were 1.3 ± 0.8% denser, and their mean bonds 0.1 to 0.2% longer. For ten cells drawn at random across the films, r²SCAN in VASP (at 600 eV, with its own PAW datasets) gave gaps at Γ 1.2 to 2.7% narrower than our DFT code's, and pressures of 0.8 to 1.1 GPa, which our DFT code's stiffnesses turn into 0.8 to 1.2% more volume. With harder datasets, at 750 eV and Γ alone, one of them had −0.6 GPa.", "lab_check": "Against measured films, r²SCAN's densities of InGaZnO₄, In₂O₃ and Ga₂O₃ were 2.3% off and the peaks of six bond lengths 0.9% (root mean squares), within our bars of 5 and 2%. Ten measured gaps, of eight compositions from In:Ga:Zn 1:0:1 to Ga₂O₃, were compared with the nearest of ours. On average HSE06's were 21% too narrow, which misses our bar of 15%, r²SCAN's 56%, TASK's 25% and those of G₀W₀ on r²SCAN 6%, while HISS's were 8% too wide, DD-PBE0's 9% and DD-RSH-CAM's 34%. A measured gap is an extrapolated onset, which leaves out the tail states that set these. HSE06's changes with composition were off by 18% of the measured changes (0.14 eV), within our bar of 50%. With no bar set, for InGaZnO₄ and Ga₂O₃ the root of DD-PBE0's ε∞ was 3 to 5% under the refractive index at 620 to 980 nm, and that ε∞ with the ions' part was 1 and 10% over the static permittivity. The masses and edges weren't checked.", "cell": 8, "structure_in_r²SCAN": {"cube's_side_Å": 12.803, "positions_Å": ["Ga 2.059 5.354 11.301", "Ga 0.126 7.818 11.979", "Ga 1.421 12.222 5.399", "Ga 1.675 9.767 7.216", "Ga 11.375 0.866 4.473", "Ga 10.591 7.111 9.675", "Ga 12.430 3.728 12.492", "Ga 5.470 6.785 7.495", "Ga 10.205 12.705 1.775", "Ga 9.776 10.635 4.613", "Ga 6.985 1.837 5.890", "Ga 10.121 3.799 10.040", "Ga 0.847 7.259 8.932", "Ga 1.240 9.591 3.096", "Ga 6.209 11.642 3.872", "Ga 6.145 9.993 8.548", "Ga 8.672 2.368 3.006", "Ga 7.097 5.002 1.723", "Ga 1.178 10.321 10.339", "Ga 6.031 0.876 11.223", "Ga 2.410 9.963 0.248", "Ga 9.550 3.147 0.285", "Ga 3.934 7.229 0.389", "Ga 1.242 2.504 3.673", "Ga 7.939 7.425 9.226", "Ga 0.769 12.353 2.212", "Ga 8.736 10.149 1.657", "Ga 7.372 11.880 6.609", "Ga 3.991 12.070 7.227", "Ga 10.956 5.024 2.479", "Ga 9.008 7.576 3.837", "Ga 12.625 2.389 6.633", "Ga 0.327 5.213 4.685", "Ga 11.291 5.369 7.432", "Ga 6.349 6.503 4.583", "Ga 5.105 6.560 10.609", "Ga 7.164 12.496 0.956", "Ga 2.141 2.175 0.771", "Ga 2.083 6.986 6.332", "Ga 8.416 1.297 8.830", "Ga 3.110 2.255 10.571", "Ga 5.518 2.338 8.555", "Ga 7.021 7.955 1.169", "Ga 4.370 1.504 3.892", "Ga 3.040 1.976 6.543", "Ga 3.415 6.653 3.638", "Ga 9.797 3.541 5.321", "Ga 5.088 3.972 11.859", "Ga 5.856 2.156 1.165", "Ga 9.446 10.089 8.896", "Ga 11.320 12.352 9.654", "Ga 3.997 12.370 1.589", "Ga 3.860 11.725 10.296", "Ga 4.467 9.283 2.791", "Ga 4.557 9.027 5.759", "Ga 4.747 4.178 5.514", "Ga 1.239 0.366 8.787", "Ga 11.436 8.117 1.967", "Ga 11.776 12.085 6.949", "Ga 9.119 12.028 11.454", "Zn 3.817 4.179 2.224", "Zn 6.275 9.446 11.415", "Zn 1.152 5.931 1.555", "Zn 11.818 10.635 0.071", "Zn 9.493 8.683 11.884", "Zn 7.835 9.000 6.264", "Zn 0.434 3.200 9.421", "Zn 8.076 4.469 7.746", "Zn 8.009 5.554 11.651", "Zn 3.186 4.818 8.472", "Zn 11.881 0.817 12.494", "Zn 11.967 8.053 5.254", "O 11.019 4.247 0.779", "O 8.127 8.604 2.554", "O 8.097 0.696 7.111", "O 3.328 2.885 12.325", "O 4.543 3.240 9.865", "O 9.169 10.295 10.703", "O 3.867 10.524 1.397", "O 5.817 5.572 6.088", "O 7.848 7.422 5.237", "O 6.661 3.092 7.311", "O 1.124 6.869 10.714", "O 1.471 1.828 7.514", "O 0.469 3.430 5.078", "O 6.571 8.535 9.657", "O 9.480 8.266 8.546", "O 10.120 1.429 0.411", "O 7.606 6.336 0.588", "O 12.631 7.269 0.880", "O 6.572 0.080 5.173", "O 5.437 2.521 4.986", "O 1.731 6.086 7.864", "O 4.620 12.589 3.316", "O 2.802 2.170 4.622", "O 5.543 4.231 1.061", "O 10.193 5.388 9.117", "O 8.339 3.613 1.603", "O 12.266 3.791 7.821", "O 0.670 11.247 6.825", "O 2.777 8.624 3.331", "O 10.807 11.968 5.372", "O 3.565 3.788 6.858", "O 0.350 9.661 11.830", "O 10.885 11.048 8.306", "O 7.387 5.811 3.295", "O 1.083 10.502 1.449", "O 4.410 1.208 7.602", "O 11.983 6.121 5.761", "O 4.418 6.324 8.953", "O 10.154 3.803 3.534", "O 7.660 9.299 0.046", "O 9.652 4.824 6.563", "O 3.101 6.129 1.833", "O 10.923 2.158 5.762", "O 7.016 11.178 2.257", "O 11.953 12.252 1.252", "O 5.686 11.402 7.376", "O 3.795 5.667 11.864", "O 1.477 1.575 10.158", "O 5.181 10.137 4.295", "O 6.239 5.176 11.017", "O 2.680 10.797 11.378", "O 2.401 8.169 0.100", "O 8.016 10.690 5.256", "O 0.047 0.626 5.699", "O 5.126 7.896 11.843", "O 1.951 6.134 4.715", "O 8.206 2.683 4.780", "O 11.947 6.999 8.368", "O 9.093 2.975 8.790", "O 0.366 11.817 9.786", "O 9.489 0.210 9.855", "O 2.296 0.355 1.370", "O 5.224 8.025 1.629", "O 7.933 10.453 7.900", "O 6.697 1.271 9.533", "O 1.397 9.094 8.943", "O 4.920 7.653 4.239", "O 9.044 3.929 11.540", "O 0.103 1.103 3.179", "O 9.980 1.016 3.213", "O 0.409 2.098 0.068", "O 8.813 7.088 10.810", "O 6.188 2.459 12.162", "O 7.340 12.546 11.853", "O 7.181 6.161 8.214", "O 9.038 11.776 0.612", "O 10.155 8.817 4.873", "O 5.390 10.739 10.138", "O 5.974 8.661 7.034", "O 3.794 7.508 6.575", "O 12.497 8.674 3.391", "O 7.328 1.297 2.027", "O 1.913 3.344 2.182", "O 4.228 0.629 10.802", "O 11.767 3.370 10.786", "O 10.315 6.791 2.733", "O 0.974 4.919 12.680", "O 4.372 5.001 3.905", "O 2.067 4.146 9.953", "O 0.931 8.442 6.175", "O 11.257 7.880 11.167", "O 10.475 9.295 0.840", "O 12.717 5.284 2.912", "O 11.124 12.090 11.529", "O 3.353 10.225 6.616", "O 12.043 0.650 8.257", "O 5.356 0.245 0.571", "O 2.830 11.957 8.737", "O 9.872 11.064 2.860", "O 4.350 2.238 2.202", "O 1.212 11.358 3.808", "O 3.041 0.043 5.867"], "greatest_shear_stress_from_being_held_cubic_GPa": 1.0}, "network_in_r²SCAN": {"percent_of_atoms_by_their_number_of_bonds": {"Ga": {"4": 55, "5": 42, "6": 3}, "Zn": {"4": 75, "5": 25}, "O": {"2": 2, "3": 82, "4": 16}}, "bonds'_quartiles_Å": {"Ga–O": [1.845, 1.876, 1.929], "Zn–O": [1.965, 2.003, 2.045]}, "percent_of_linked_polyhedra_that_share": {"a corner": 88, "an edge": 12, "a face": 0}, "radius_of_a_cell's_widest_void_to_the_nuclei_Å": 2.6, "Bragg_strength": 0.14, "percent_of_crystal-like_atoms": 1, "mean_Bader_charges_e": {"Ga": 1.97, "Zn": 1.35, "O": -1.32}}, "edge_states_in_HSE06": {"highest_filled": {"atoms_that_it_is_spread_over": 20, "percent_on": {"Ga": 4, "Zn": 9, "O": 87}}, "lowest_empty": {"atoms_that_it_is_spread_over": 162, "percent_on": {"Ga": 38, "Zn": 9, "O": 53}}}, "values": {"gap, in eV": {"r²SCAN": 2.39, "TASK": 3.59, "HSE06": 3.63, "HISS": 4.63, "DD-PBE0": 4.95, "DD-RSH-CAM": 5.79, "G₀W₀ on r²SCAN": 4.37}, "valence edge against a reference at the O atoms, in eV": {"r²SCAN": -10.3, "TASK": -10.83, "HSE06": -11.17, "HISS": -12.21, "DD-PBE0": -12.03, "DD-RSH-CAM": -12.86}, "conduction edge against a reference at the O atoms, in eV": {"r²SCAN": -7.91, "TASK": -7.24, "HSE06": -7.55, "HISS": -7.58, "DD-PBE0": -7.08, "DD-RSH-CAM": -7.06}, "electron's effective mass, in m₀": {"r²SCAN": 0.281, "TASK": 0.331, "HSE06": 0.298}, "optical permittivity ε∞": {"r²SCAN": 3.55, "DD-PBE0": 3.24}, "ions' part of the static permittivity": {"r²SCAN": 7.3}, "density, in g/cm³": {"r²SCAN": 5.22}, "mean Ga–O bond, in Å": {"r²SCAN": 1.901}, "mean Zn–O bond, in Å": {"r²SCAN": 2.019}, "mean number of bonds of Ga": {"r²SCAN": 4.48}, "mean number of bonds of Zn": {"r²SCAN": 4.25}, "mean number of bonds of O": {"r²SCAN": 3.14}}, "ageing_in_r²SCAN": {"trials": 378, "of_which_lowered_the_cell": 0, "lower_forms_taken": 0, "each_cell's_fall_in_energy_eV": [0.0], "like_trials_afterwards_at_random_sites": 24, "falls_of_over_0.04_eV_in_those": []}, "note_on_the_runs": "A run of the ageing, or of its test, holds dozens to hundreds of relaxations, of which only the longest gives the steps and atoms below. A figure in a warning there is one run's.", "run_times": ["anneals by molecular dynamics, and relaxations with a learned potential, and not DFT, 7 runs (174 atoms): 143 to 1,041 s each on one shared H100.", "r²SCAN relaxation of the atoms and the volume, in our DFT code (174 atoms): 35 s on 16 vCPUs (AMD EPYC).", "r²SCAN relaxations that age the cell, in our DFT code (173 atoms): 1,134 s on one H200.", "permittivities by perturbation theory, in r²SCAN and then DD-PBE0, in our DFT code (174 atoms): 160 s on one H200.", "single points in r²SCAN, TASK, HSE06, HISS, DD-PBE0, DD-RSH-CAM, with the search for lower states, in our DFT code (174 atoms): 182 s on one H200.", "G₀W₀ on r²SCAN, in our DFT code (174 atoms): 32 s on one H200.", "effective masses by perturbation theory, in r²SCAN, TASK and HSE06, in our DFT code (174 atoms): 25 s on one H200.", "r²SCAN relaxations that test the cell's ageing, in our DFT code (173 atoms): 79 s on one H200."]}